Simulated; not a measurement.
{"formula": "Bi2Ge3S6", "space_group": "C2/m", "property": "large polarons", "method": {"name": "r²SCAN, by Fröhlich's model and Feynman's solution of it, from the band masses, the Born charges and the vibrations at Γ", "program": "dft", "known_error": "In our tests on six simple semiconductors and halides, the electrons' coupling lay within 20% of the value that follows from measurements in five (listed by Devreese, arXiv:cond-mat/0004497) and was half of it in CuCl (whose measured phonon we took from memory), and holes, edges of d or f bands and compounds of Pb, Bi or Po weren't tested."}, "notes": ["The values leave out spin–orbit coupling.", "The remaining notes are on the crystal's structure and ground state.", "The ground state's two gaps alone don't show whether spin–orbit coupling has inverted the bands.", "Without spin–orbit coupling, the gap in r²SCAN of a compound of Pb, Bi or Po can be far wider than the real one, as it is in PbTe and Bi₂Te₃.", "With spin–orbit coupling a gap in r²SCAN is usually too narrow, unless the bands are inverted, so it needn't be nearer the real one than the gap without."], "caution": "Some of these results are doubtful; see the notes after them.", "structure": {"cell": {"a": 13.635, "b": 3.889, "c": 20.091, "beta": 91.48}, "sites": [["Bi", "4i", 0.1112, 0, 0.3773], ["Bi", "4i", 0.3577, 0, 0.0502], ["Ge", "4i", 0.0734, 0, 0.1273], ["Ge", "4i", 0.2113, 0, 0.7411], ["Ge", "4i", 0.3851, 0, 0.4411], ["S", "2a", 0, 0, 0], ["S", "2c", 0, 0, 0.5], ["S", "4i", 0.1702, 0, 0.2505], ["S", "4i", 0.2244, 0, 0.6186], ["S", "4i", 0.2635, 0, 0.9087], ["S", "4i", 0.4813, 0, 0.343], ["S", "4i", 0.4697, 0, 0.1617]], "relaxed_in": "r²SCAN", "starting_structure": "a guess, made by putting other elements into another crystal's structure, and relaxing or resizing it with learned potentials"}, "values": {"electron_frohlich_coupling": null, "electron_polaron_binding_meV": null, "electron_polaron_mass_m_e": null, "hole_frohlich_coupling": null, "hole_polaron_binding_meV": null, "hole_polaron_mass_m_e": null, "mean_longitudinal_polar_phonon_meV": null}, "ground_state": {"method": "r²SCAN", "program": "dft", "energy_above_hull_meV_per_atom": 99, "magnetic_order": "none"}, "notes_on_the_results": {"notes": ["A vibration at Γ is imaginary, at 78i cm⁻¹, so the crystal would distort. That vibration's kinetic energy is 67% Ge and 32% S. The model can't be solved with that vibration. ε∞, which doesn't depend on the vibrations, is 13.55."]}, "run_times": {"this_property": ["r²SCAN DFPT Γ-point phonons, permittivity and Born charges with their ground state (22 atoms, 80 k-points, 270-point k-mesh for the density and further k-points of its own for the field's response): 8.4 min on 16 vCPUs (AMD EPYC).", "r²SCAN single point with band energies, 3 runs (22 atoms, 48 k-points): from 9 s (bands at 5 k-points) to 33 s (bands at 105 k-points) on 16 vCPUs, summing to 52 s.", "Together these used 2.5 vCPU-hours."]}}